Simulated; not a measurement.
{"formula": "Zn2Ga2O5", "space_group": "R3m", "property": "dielectric response", "method": {"name": "r²SCAN perturbation theory, at 0 K", "program": "dft", "known_error": "In our tests against measurements, in r²SCAN, electronic permittivities of main-group and closed-shell compounds were typically 4% too high (65 crystals), and static ones under 20 were 4% off (85, mostly measured at room temperature)."}, "notes": ["The indices and the reflectance, at normal incidence, hold well below the gap and above the vibrations, and the polarisability is by Clausius and Mossotti's relation. A single permittivity is a mean over directions, and the single index and the reflectance follow from the mean electronic permittivity. The principal indices are listed lowest first, and the birefringence is their spread.", "Tensors have x along a and y in the plane of a and b, and a Born tensor is that of the atom at its site's listed position, with a row for each direction of the field. An element's sites are numbered in the structure's order.", "The listed frequencies are harmonic, at Γ and transverse, with each degenerate set given once. Stability away from Γ wasn't calculated.", "The static permittivity is for a cell that keeps its shape, so it leaves out any part from a piezoelectric strain.", "The remaining notes are on the crystal's structure and ground state.", "The gap of an oxide of Zn, Cd, In or tetravalent Sn in r²SCAN is often half the real one."], "caution": "Some of these results are doubtful; see the notes after them.", "structure": {"cell": {"a": 3.176, "c": 33.635}, "sites": [["Zn", "3a", 0, 0, 0], ["Zn", "3a", 0, 0, 0.1598], ["Ga", "3a", 0, 0, 0.4133], ["Ga", "3a", 0, 0, 0.5798], ["O", "3a", 0, 0, 0.08], ["O", "3a", 0, 0, 0.2183], ["O", "3a", 0, 0, 0.3538], ["O", "3a", 0, 0, 0.4728], ["O", "3a", 0, 0, 0.9415]], "relaxed_in": "r²SCAN", "starting_structure": "a calculated one from the Alexandria database"}, "values": {"static_permittivity": 12.2, "electronic_permittivity": 4.05, "ionic_permittivity": 8.17, "refractive_index": 2.01, "principal_refractive_indices": [2.008, 2.016, 2.016], "birefringence": 0.008, "reflectance_below_the_gap": 0.113, "electronic_polarisability_Å3_per_formula_unit": 11.8, "static_permittivity_tensor": [[11.8, 0, 0], [0, 11.8, 0], [0, 0, 13.0]], "electronic_permittivity_tensor": [[4.06, 0, 0], [0, 4.06, 0], [0, 0, 4.03]], "born_charges_e": [{"site": "Zn1", "mean": 2.1, "tensor": [[2.01, 0, 0], [0, 2.01, 0], [0, 0, 2.3]]}, {"site": "Zn2", "mean": 2.1, "tensor": [[2.0, 0, 0], [0, 2.0, 0], [0, 0, 2.3]]}, {"site": "Ga1", "mean": 3.07, "tensor": [[2.82, 0, 0], [0, 2.82, 0], [0, 0, 3.57]]}, {"site": "Ga2", "mean": 3.17, "tensor": [[3.6, 0, 0], [0, 3.6, 0], [0, 0, 2.32]]}, {"site": "O1", "mean": -2.08, "tensor": [[-2.23, 0, 0], [0, -2.23, 0], [0, 0, -1.79]]}, {"site": "O2", "mean": -2.11, "tensor": [[-2.1, 0, 0], [0, -2.1, 0], [0, 0, -2.13]]}, {"site": "O3", "mean": -2.06, "tensor": [[-1.99, 0, 0], [0, -1.99, 0], [0, 0, -2.21]]}, {"site": "O4", "mean": -2.06, "tensor": [[-1.98, 0, 0], [0, -1.98, 0], [0, 0, -2.23]]}, {"site": "O5", "mean": -2.12, "tensor": [[-2.12, 0, 0], [0, -2.12, 0], [0, 0, -2.13]]}], "infrared_active_frequencies_cm-1": [64, 93, 142, 184, 204, 266, 277, 314, 333, 451, 454, 500, 569, 617, 651, 685], "permittivity_that_each_adds": [0.01, 0.0, 0.0, 0.26, 0.0, 3.9, 0.75, 1.72, 0.0, 0.51, 0.53, 0.25, 0.0, 0.01, 0.0, 0.23], "other_optical_frequencies_cm-1": [], "highest_polar_longitudinal_frequency_cm-1": 736}, "ground_state": {"method": "r²SCAN", "program": "dft", "energy_above_hull_meV_per_atom": 89, "magnetic_order": "none"}, "notes_on_the_results": {"notes": ["The k-mesh may be coarse for the vibrations. It wasn't refined further, since a small error in their forces would change the static permittivity by under 4%.", "Of the 8.17 that the ions add to the mean permittivity, 3.90 comes from the vibration at 266 cm⁻¹ (kinetic energy 75% O and 24% Ga), 1.72 from that at 314 cm⁻¹ (49% Ga and 47% O) and 0.75 from that at 277 cm⁻¹ (51% Zn, 27% Ga and 22% O). The lowest vibration that adds 0.1 or more is at 184 cm⁻¹ (69% Ga and 27% O), and adds 0.26. The polar vibrations' mean frequency, weighted by what each adds and taken over inverse squares, is 290 cm⁻¹.", "The lowest optical vibration's kinetic energy is 66% Ga, 21% O and 14% Zn, and the highest one's 85% O and 15% Ga."]}, "run_times": {"this_property": ["r²SCAN DFPT Γ-point phonons, permittivity and Born charges with their ground state (9 atoms, 169 k-points, further k-points of its own for the field's response): 40 s on 16 vCPUs (AMD EPYC)."]}}